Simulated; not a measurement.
{"formula": "La5Mg2Mn3O15", "space_group": "P-1", "property": "magnetic ground state among collinear orders", "method": {"name": "r²SCAN+U (U = 1.7 eV on Mn)", "program": "dft", "known_error": "On oxides and halides with a U in our tests, it told rightly whether a magnet has a net moment or is an antiferromagnet in 158 of 184, missed measured ordered moments by 0.3 μB on average, and gave an order to 10 of 11 that really have none. Its competing phases and elements may have used any of our builds. Put on one zero, their energies agreed within 0.13 meV per atom in nine of ten, but about one magnetic run in fifty ended in another state."}, "notes": ["The moments are spins alone, and a site's is that within a sphere whose radius is about 0.4 of its atom's shortest bond.", "A label such as Mn1 counts that element's sites, in the structure's order.", "In our tests on oxides, the gap in r²SCAN with a U missed measured ones by 0.5 eV on average, and was about as often too wide as too narrow."], "caution": "Some of these results are doubtful; see the notes after them.", "structure": {"cell": {"a": 7.774, "b": 9.429, "c": 9.546, "alpha": 81.16, "beta": 66.27, "gamma": 66.59}, "sites": [["La", "2i", 0.0471, 0.3003, 0.1017], ["La", "2i", 0.1494, 0.8991, 0.3021], ["La", "2i", 0.2502, 0.4993, 0.4992], ["La", "2i", 0.3478, 0.1018, 0.6995], ["La", "2i", 0.4496, 0.6981, 0.8989], ["Mg", "2i", 0.1006, 0.5995, 0.1996], ["Mg", "2i", 0.3003, 0.8003, 0.5997], ["Mn", "1a", 0, 0, 0], ["Mn", "1d", 0.5, 0, 0], ["Mn", "2i", 0.1996, 0.2002, 0.4009], ["Mn", "2i", 0.3992, 0.4009, 0.7997], ["O", "2i", 0, 0.182, 0.8815], ["O", "2i", 0.0182, 0.3218, 0.5823], ["O", "2i", 0.0278, 0.7906, 0.636], ["O", "2i", 0.1717, 0.4115, 0.763], ["O", "2i", 0.1799, 0.8791, 0.8193], ["O", "2i", 0.2002, 0.0185, 0.5192], ["O", "2i", 0.2005, 0.381, 0.2808], ["O", "2i", 0.2201, 0.5211, 0.9803], ["O", "2i", 0.2305, 0.9888, 0.0379], ["O", "2i", 0.3732, 0.61, 0.1626], ["O", "2i", 0.3804, 0.0786, 0.2199], ["O", "2i", 0.3982, 0.2187, 0.9189], ["O", "2i", 0.4002, 0.5833, 0.6804], ["O", "2i", 0.4209, 0.7211, 0.3802], ["O", "2i", 0.4273, 0.1896, 0.4371]], "relaxed_in": "r²SCAN+U (U = 1.7 eV on Mn)", "starting_structure": "a calculated one from the Materials Project"}, "values": {"magnetic_order": "antiferromagnetic", "kind_of_order_is_decided_in_this_method": true, "net_moment_μB_per_formula_unit": 0.0, "site_moments_μB": {"Mn1": [2.76, -2.76], "Mn2": [3.8, -3.8], "Mn3": [2.67, -2.67], "Mn4": [2.67, -2.67]}, "list_of_orders": [{"order": "the ground state's order (spins opposed in none of the Mn1–Mn2 pairs at 3.89 Å, none of the Mn2–Mn3 pairs at 3.90 Å, none of the Mn2–Mn4 pairs at 3.90 Å, all of the Mn3–Mn4 pairs at 5.46 Å, half of the Mn3–Mn3 pairs at 5.46 Å and none of the Mn3–Mn4 pairs at 5.48 Å)", "energy_meV_per_magnetic_atom": -2.0}, {"order": "spins opposed in none of the Mn1–Mn2 pairs at 3.89 Å, none of the Mn2–Mn3 pairs at 3.90 Å, none of the Mn2–Mn4 pairs at 3.90 Å, half of the Mn3–Mn4 pairs at 5.46 Å, half of the Mn3–Mn3 pairs at 5.46 Å and none of the Mn3–Mn4 pairs at 5.48 Å", "energy_meV_per_magnetic_atom": -1.3}, {"order": "spins opposed in none of the Mn1–Mn2 pairs at 3.89 Å, none of the Mn2–Mn3 pairs at 3.90 Å, none of the Mn2–Mn4 pairs at 3.90 Å, half of the Mn3–Mn4 pairs at 5.46 Å, all of the Mn3–Mn3 pairs at 5.46 Å and none of the Mn3–Mn4 pairs at 5.48 Å", "energy_meV_per_magnetic_atom": -1.2}, {"order": "parallel spins", "energy_meV_per_magnetic_atom": 0}, {"order": "spins opposed in all of the Mn1–Mn2 pairs at 3.89 Å, all of the Mn2–Mn3 pairs at 3.90 Å, all of the Mn2–Mn4 pairs at 3.90 Å, all of the Mn3–Mn4 pairs at 5.46 Å, half of the Mn3–Mn3 pairs at 5.46 Å and none of the Mn3–Mn4 pairs at 5.48 Å", "energy_meV_per_magnetic_atom": 89}]}, "ground_state": {"method": "r²SCAN+U", "program": "dft", "energy_above_hull_meV_per_atom": 1}, "notes_on_the_results": {"notes": ["By their coarse meshes of k-points, the list's energies can be several meV off.", "Spins are parallel out to 3.90 Å, and opposed in all of the Mn3–Mn4 pairs at 5.46 Å and in half of the Mn3–Mn3 pairs at 5.46 Å. The pairs that O bridges at over 140° are Mn–O–Mn at 3.89 Å (160°), all parallel.", "This is the lowest state found from 45 collinear starts. The list's distances and energies, per Mn, are from rougher runs with fewer k-points, on the structure relaxed from parallel spins. With the full k-points, and relaxed only where that promised a gain, this state lies 2.0 meV per Mn below parallel spins. Relaxing this order promised next to no gain, so its structure is the one to which the parallel start relaxed. The list leaves out further states, from +9.8 up."]}}